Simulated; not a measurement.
{"formula": "La2Ag3Ga4Al", "space_group": "P-4m2", "property": "Bader charges", "method": {"name": "r²SCAN, with Bader's analysis of the density", "program": "our DFT code", "known_error": "In our tests on over 100 crystals, our DFT code's and VASP's mean charges of an element differed by 0.01 e in the median, and by about 0.3 e at most, in perchlorates, where our DFT code's match a calculation with all the electrons."}, "notes": ["Sites are numbered by element in the order of the structure's list, and are given only where an element's atoms differ by 0.05 e or more.", "A Bader charge is not an oxidation state: in a salt it's usually smaller, and in an alloy it also counts how the atoms share the space.", "Our own script averages the atoms' charges, and gives any maximum of the density on a bond between two like atoms of a non-metal or metalloid to those atoms.", "Electrons between the atoms, as in an electride, count as an atom's unless the density has a maximum there."], "values": {"mean_charges_e": {"La": 1.54, "Ag": -0.77, "Ga": -0.41, "Al": 0.86}, "charges_of_unlike_sites_e": {"Ag1": -0.67, "Ag2": -0.82, "Ga1": -0.03, "Ga2": -0.02, "Ga3": -0.79}, "mean_basin_volumes_Å3": {"La": 23.3, "Ag": 22.4, "Ga": 20.3, "Al": 14.2}}, "structure": {"cell": {"a": 4.359, "c": 11.012}, "sites": [["La", "2g", 0, 0.5, 0.25], ["Ag", "1a", 0, 0, 0], ["Ag", "2g", 0, 0.5, 0.6324], ["Ga", "1c", 0.5, 0.5, 0.5], ["Ga", "1d", 0, 0, 0.5], ["Ga", "2g", 0, 0.5, 0.8637], ["Al", "1b", 0.5, 0.5, 0]], "relaxed_in": "r²SCAN", "starting_structure": "a calculated one from the Alexandria database"}, "ground_state": {"method": "r²SCAN", "program": "our DFT code", "energy_above_hull_meV_per_atom": 51, "magnetic_order": "none"}, "run_times": {"this_property": ["Our DFT code, r²SCAN single point with Bader charges (10 atoms, 384 k-points): 43 s on 4 vCPUs (AMD EPYC)."]}}